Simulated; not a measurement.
{"formula": "BaNiNpS3", "space_group": "Cmcm", "property": "Bader charges", "method": {"name": "r²SCAN, with Bader's analysis of the density", "program": "our DFT code", "known_error": "In our tests on over 100 crystals, our DFT code's and VASP's mean charges of an element differed by 0.01 e in the median, and by about 0.3 e at most, in perchlorates, where our DFT code's match a calculation with all the electrons."}, "notes": ["A Bader charge is not an oxidation state: in a salt it's usually smaller, and in an alloy it also counts how the atoms share the space.", "Our own script averages the atoms' charges, and gives any maximum of the density on a bond between two like atoms of a non-metal or metalloid to those atoms.", "The values leave out spin–orbit coupling.", "The remaining notes are on the crystal's structure and ground state.", "A partly filled 5f shell has several states in r²SCAN, and a calculation can end in one that is up to 0.1 eV per atom above the lowest, with another gap and another ranking of the magnetic orders.", "The ground state's moments on neptunium are the spins alone, without the orbital moments that spin–orbit coupling brings. The real moments on neptunium, and their order, may be quite different, or they may vanish.", "r²SCAN puts the filled 5f levels of neptunium too high and the empty ones too low, so the real gap may be much wider than r²SCAN's.", "The ground state's two gaps alone don't show whether spin–orbit coupling has inverted the bands.", "r²SCAN can choose the wrong magnetic order, or give one to a crystal that really has none."], "caution": "The crystal's structure or ground state is in some doubt; see the notes after the results.", "structure": {"cell": {"a": 3.983, "b": 13.446, "c": 10.197}, "sites": [["Ba", "4c", 0, 0.2603, 0.25], ["Ni", "4c", 0, 0.5305, 0.25], ["Np", "4a", 0, 0, 0], ["S", "4c", 0, 0.9402, 0.25], ["S", "8f", 0, 0.3691, 0.5701]], "relaxed_in": "r²SCAN", "starting_structure": "a calculated one from the Alexandria database"}, "values": {"mean_charges_e": {"Ba": 1.46, "Ni": 0.27, "Np": 1.88, "S": -1.2}, "mean_basin_volumes_Å3": {"Ba": 25.9, "Ni": 13.3, "Np": 19.1, "S": 26.1}}, "ground_state": {"method": "r²SCAN", "program": "our DFT code", "energy_above_hull_meV_per_atom": 0, "magnetic_order": "ferrimagnetic", "kind_of_order_is_decided_in_this_method": false}, "notes_on_the_results": {"notes": ["The remaining notes are on the crystal's structure and ground state.", "The magnetic order is undecided, since the lowest states are too close to rank with confidence.", "The gap depends on the order: in r²SCAN and on the same k-points, another state, with opposed spins and no net moment, has a gap that is 0.12 eV wider."]}, "run_times": {"this_property": ["Our DFT code, r²SCAN single point with Bader charges (12 atoms, 180 k-points, spin-polarised): 67 s on 16 vCPUs (Intel Xeon)."]}}